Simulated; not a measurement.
{"formula": "HoPS", "space_group": "Pnma", "property": "electronic permittivity and Born charges", "method": {"name": "HSE06 perturbation theory, with the ions held, on the structure from r²SCAN", "program": "our DFT code", "known_error": "In our tests of HSE06 on 19 crystals without moments, the electronic permittivity was typically 2% from the measured one, and at worst 35% too low, but no tested crystal had 4f in the core."}, "notes": ["The structure's stability wasn't tested in HSE06.", "The remaining notes are on the crystal's structure and ground state.", "Ho is calculated as trivalent, with its 4f electrons held in the core, so their moment and levels are left out. Its PAW file is pslibrary's, regenerated with an added f projector that was set by agreement with VASP."], "caution": "Some of these results are doubtful; see the notes after them.", "structure": {"cell": {"a": 5.332, "b": 5.298, "c": 16.621}, "sites": [["Ho", "4c", 0.0126, 0.25, 0.1465], ["Ho", "4c", 0.4853, 0.25, 0.8619], ["P", "8d", 0.2066, 0.5372, 0.9973], ["S", "4c", 0.0091, 0.25, 0.3158], ["S", "4c", 0.4866, 0.25, 0.689]], "relaxed_in": "r²SCAN", "starting_structure": "a calculated one from the Materials Project"}, "values": {"electronic_permittivity": null, "refractive_index": null, "principal_refractive_indices": null, "birefringence": null, "reflectance_below_the_gap": null, "electronic_polarisability_Å3_per_formula_unit": null, "electronic_permittivity_tensor": null, "born_charges_e": null}, "ground_state": {"method": "r²SCAN", "program": "our DFT code", "energy_above_hull_meV_per_atom": 0, "magnetic_order_without_4f_moments": "none"}, "notes_on_the_results": {"notes": ["The numbers that follow are only as calculated, and are too unsure to count as results. The response to a field didn't converge with the k-points of our usual mesh, and no finer one was run.", "Electronic permittivity ε∞, with the ions held: 9.81 along a, 11.17 along b and 8.72 along c, with a mean of 9.90. Well below the gap and above the vibrations, the mean gives a refractive index of 3.147, and the birefringence is 0.389.", "Born charges in e, as means over directions: Ho1 +3.69 (principal values +3.22, +3.77 and +4.09), Ho2 +3.61 (principal values +3.33, +3.51 and +4.00), P −1.10 (principal values −1.50, −1.26 and −0.54), S1 −2.62 (principal values −2.89, −2.69 and −2.29), S2 −2.49 (principal values −2.77, −2.48 and −2.21).", "Where the gap without exact exchange is narrow or closed, as it is here, HSE06's electronic permittivity can be far off.", "The remaining notes are on the crystal's structure and ground state.", "In r²SCAN, a gap as narrow as this crystal's is often half the real one, or less."]}, "run_times": {"this_property": ["Our DFT code, HSE06 single point (24 atoms, 18 k-points): 2.8 min on 16 vCPUs (Intel Xeon).", "Our DFT code, HSE06 DFPT permittivity and Born charges with their ground state (24 atoms, 18 k-points): 29 min on 32 vCPUs (Intel Xeon).", "Together these used 16 vCPU-hours."]}}